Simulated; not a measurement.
{"formula": "Cu2CdSnSe4", "space_group": "I-42m", "property": "point defect", "of": {"defect": "F on Se's site"}, "method": {"name": "HSE06 supercell at one k-point, with the atoms held where r²SCAN left them after a search in PBEsol, and corrected for its size", "program": "VASP 6.6.1, with our DFT code for the band gap and the permittivities, and pydefect 0.10.1 for the correction", "known_error": "Twenty donors' levels were 0.13 eV from measured ones on average, but the eight deeper than 0.1 eV were 0.3 off and the worst 1.2; those tests had no host whose gap r²SCAN closes."}, "notes": ["Only the nearest neighbours are listed, so longer bonds may be left out.", "The values leave out spin–orbit coupling.", "The remaining notes are on the crystal's structure and ground state.", "r²SCAN puts Cu's and Ag's filled d levels too high, so such a compound's gap is typically 0.6 to 1.1 eV too narrow, and can close."], "caution": "Some of these results are doubtful; see the notes after them.", "structure": {"cell": {"a": 5.853, "c": 11.467}, "sites": [["Cu", "4d", 0, 0.5, 0.25], ["Cd", "2a", 0, 0, 0], ["Sn", "2b", 0, 0, 0.5], ["Se", "8i", 0.2441, 0.2441, 0.3595]], "relaxed_in": "r²SCAN", "starting_structure": "a measured one from the Crystallography Open Database"}, "values": {"host_band_gap_eV": 0.61, "stable_charges": [1, 0], "further_charges_may_be_stable": true, "transition_levels": [{"charges": "+1/0", "above_valence_band_eV": null, "below_conduction_band_eV": null}]}, "ground_state": {"method": "r²SCAN", "program": "our DFT code", "energy_above_hull_meV_per_atom": 7, "magnetic_order": "none"}, "notes_on_the_results": {"notes": ["Charges from +1 to −1 were calculated, in a supercell of 48 atoms whose images lie 10.9 Å apart. There, at one mean-value k-point, away from Γ, VASP relaxed nine defect structures with PBEsol, and then, with r²SCAN, the best at each charge that the defect held. A relaxation stops, often at its first step in the second functional, once it is predicted to gain under 4 meV more in the first or 8 meV in the second, and that gain is counted. One that runs out of steps may have up to 50 meV left. The size correction (after Kumagai and Oba) uses a static permittivity of 17.0 to 19.5 by axis, from our DFT code's perturbation theory with r²SCAN. That functional gives this crystal next to no gap, so the permittivity is a rough one, from a coarse k-mesh that avoids the points of high symmetry.", "VASP then ran HSE06 on three of the defect's structures and on the perfect cell, with the atoms held. Those are the states that were stable in r²SCAN or might become so, and the hybrid hasn't tested any other charge. The valence-band top is the perfect cell's highest level, moved by r²SCAN's step from its k-point to the true top, and the gap of 0.6 eV is HSE06's by our DFT code.", "As the Fermi level rises through the gap, the defect's charge goes from +1 to 0. (+1/0) isn't settled: at a charge of 0, not every starting structure settled in the search for a distortion that traps its electron. It isn't known whether the defect can turn negative.", "Counting from the valence-band top, the study from r²SCAN's energies, in the same gap, has (+1/0) not settled.", "At a charge of +1, it has 1 Sn at 2.03 Å and 1 Cd at 2.39 Å, where Se had 2 Cu at 2.42 Å, 1 Sn at 2.58 Å and 1 Cd at 2.66 Å (of which 2 Cu are now 3.69 Å away), and lies 1.0 Å off the site.", "These further numbers aren't settled. By HSE06's own states, at +1, 0 and −1, (+1/0) lies 0.48 eV inside the conduction band.", "In r²SCAN the crystal's bands meet or nearly do, so its step to the valence-band top is rough."]}, "run_times": {"this_property": ["Our DFT code, r²SCAN single point (8 atoms, 75 k-points): 9 s on 4 vCPUs (AMD EPYC).", "Our DFT code, HSE06 single point with band energies, 2 runs (8 atoms, 75 k-points): 44 s (bands at 2 k-points) and 60 s (bands at 3 k-points) on 16 vCPUs (AMD EPYC).", "Our DFT code, HSE06 single point (8 atoms, 75 k-points): 31 s on 16 vCPUs (AMD EPYC).", "Our DFT code, r²SCAN single point with band energies (8 atoms, 5×5×5 k-mesh, bands at 4 k-points): 32 s on 4 vCPUs (Intel Xeon).", "Our DFT code, r²SCAN DFPT permittivity and Born charges with their ground state (8 atoms, 75 k-points): 49 min on 4 vCPUs (Intel Xeon).", "Our DFT code, r²SCAN DFPT Γ-point phonons with their ground state (8 atoms, 75 k-points): 12 min on 16 vCPUs (AMD EPYC).", "pydefect, finite-size charge corrections, 13 runs: 2 to 3 s each on 4 vCPUs, summing to 29 s.", "Its runs, timed or not, include those on the perfect crystal, and the semilocal search for the defect's structures."]}}